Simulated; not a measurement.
{"formula": "Mo4Ga20Te", "space_group": "I4/m", "property": "orbital make-up of the electronic states", "method": {"name": "r²SCAN, with Löwdin's projections of the states", "program": "our DFT code", "known_error": "In our tests on 61 crystals, our DFT code and VASP agreed within 0.05 eV on a centre and 1 point on a share nine times in ten, but another choice of orbitals often changes a share by 10 to 60% of itself, and typically moves a centre by 0.1 eV, or by 0.3 for an early metal's d and 0.7 for a metal's p."}, "notes": ["Our DFT code projects the states on free atoms' orbitals, made orthogonal by Löwdin's method, and our own script averages over energy, so counts and shares are approximate.", "A shell's centre is the mean energy of the middle 80% of its filled states, over all its element's atoms, and its marks are the means around their 10% and 90% points. Its count includes its share of the bonds, so a formally empty shell has one too.", "Energies are from the Fermi level, and states are counted down to −17 eV. A shell may have gaps between its marks, so its centre is a mean and needn't be a level. Weight in a distant band can pull a mark far out, and the centre too.", "Densities of states are of both spins, and are converged to about 5%, except beside narrow peaks and in dips. Those at the Fermi level are averaged over about 0.1 eV, so beside a steep edge they take in its tail.", "The rest of the states lies in shells that aren't named, such as most elements' outer s, or in no orbital, as between the atoms. Most metals' empty p shells aren't projected on, so their neighbours' counts and shares take in part of that weight.", "These states are calculated without spin–orbit coupling, which would split Te 5p."], "values": {"filled_shells": {"Mo 4d": {"electrons_per_atom": 5.6, "centre_eV": -2.76, "lower_mark_eV": -5.8, "upper_mark_eV": -1.0}, "Ga 4s": {"electrons_per_atom": 1.1, "centre_eV": -6.44, "lower_mark_eV": -10.0, "upper_mark_eV": -2.7}, "Ga 4p": {"electrons_per_atom": 1.9, "centre_eV": -4.06, "lower_mark_eV": null, "upper_mark_eV": -0.9}, "Te 5s": {"electrons_per_atom": 1.7, "centre_eV": -11.43, "lower_mark_eV": -12.5, "upper_mark_eV": -5.7}, "Te 5p": {"electrons_per_atom": 4.1, "centre_eV": -3.17, "lower_mark_eV": -7.1, "upper_mark_eV": -1.2}}, "states_at_the_fermi_level_per_eV_per_atom": 0.3, "mean_states_per_eV_per_atom_in_ranges_from_the_fermi_level": {"−1.5 to 0 eV": 0.27, "−0.3 to 0 eV": 0.31, "0 to 0.3 eV": 0.25, "0 to 1.5 eV": 0.36}, "shares_at_the_fermi_level_percent": {"Ga 4p": 55, "Mo 4d": 30, "Ga 4s": 9, "Te 5p": 3, "the rest": 2}, "states_at_the_fermi_level_per_eV_per_atom_of_its_element": {"Mo 4d": 0.56, "Ga 4s": 0.033, "Ga 4p": 0.2, "Te 5s": 0.013, "Te 5p": 0.24}}, "structure": {"cell": {"a": 12.937, "c": 5.306}, "sites": [["Mo", "8h", 0.2345, 0.4182, 0], ["Ga", "8f", 0.25, 0.25, 0.25], ["Ga", "8h", 0.0574, 0.7828, 0], ["Ga", "8h", 0.36, 0.5738, 0], ["Ga", "16i", 0.0633, 0.3677, 0.2494], ["Te", "2a", 0, 0, 0]], "relaxed_in": "r²SCAN", "starting_structure": "a calculated one from the Open Quantum Materials Database"}, "ground_state": {"method": "r²SCAN", "program": "our DFT code", "energy_above_hull_meV_per_atom": 26, "magnetic_order": "none"}, "notes_on_the_results": {"notes": ["Part of Ga 4p lies far down, among the s bands, which pull its lower mark down to −9.0 eV, so that isn't given as a value.", "Within 1.5 eV of the Fermi level the density of states, per eV and atom and averaged over about 0.1 eV, is highest (0.56) at +1.20 eV. Within 1.5 eV of the Fermi level it is lowest (0.20) at −1.15 eV."]}, "run_times": {"this_property": ["Our DFT code, r²SCAN single point with density of states (25 atoms, 7×7×7 k-mesh, 14×14×14 k-mesh for the density of states): 3.5 min on 16 vCPUs (AMD EPYC)."]}}